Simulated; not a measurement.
{"formula": "La4GaBiN", "space_group": "Cmcm", "property": "electric field gradients and quadrupole couplings", "method": {"name": "r²SCAN+rVV10", "program": "dft", "known_error": "In our tests on 74 crystals, 83 quadrupole couplings of various elements lay typically 10% from the measured ones, and within 25% four times in five, though small ones can be far off."}, "notes": ["The gradients are for atoms at rest. Vzz is the tensor's principal value of largest size. A coupling is the size of eQVzz/h, for the isotope's tabulated quadrupole moment Q (Stone, IAEA, INDC(NDS)-0833, 2021, and for Bi arXiv:2503.19488). A site's number counts its element's sites in the structure's order. The gradients are calculated with harder PAW data than usual, which can change the gradients at elements other than Bi by about a tenth.", "Spin–orbit coupling is left out, which can move the gradients at and beside Bi. In our tests it moved some heavy elements' by next to nothing, and Bi's in Bi₂Se₃ by over half."], "caution": "Some of these results are doubtful; see the notes after them.", "values": {"sites": {"La1": {"Vzz_1e21_V_per_m2": 6.74, "asymmetry": 0.04, "isotope": "139La", "quadrupole_coupling_size_MHz": 33.6, "highest_NQR_line_MHz": 7.19}, "La2": {"Vzz_1e21_V_per_m2": -13.6, "asymmetry": 0.38, "isotope": "139La", "quadrupole_coupling_size_MHz": 67.6, "highest_NQR_line_MHz": 14.3}, "La3": {"Vzz_1e21_V_per_m2": -29.6, "asymmetry": 0.3, "isotope": "139La", "quadrupole_coupling_size_MHz": 147, "highest_NQR_line_MHz": 31.3}, "Ga": {"Vzz_1e21_V_per_m2": -3.61, "asymmetry": 0.21, "isotope": "69Ga", "quadrupole_coupling_size_MHz": 14.9, "highest_NQR_line_MHz": 7.51}, "Bi": {"Vzz_1e21_V_per_m2": 14.4, "asymmetry": 0.68, "Vzz_axis": "along a", "isotope": "209Bi", "quadrupole_coupling_size_MHz": 147, "highest_NQR_line_MHz": 23.6}, "N": {"Vzz_1e21_V_per_m2": 2.24, "asymmetry": 0.1, "isotope": "14N", "quadrupole_coupling_size_MHz": 1.11, "highest_NQR_line_MHz": 0.858}}}, "structure": {"cell": {"a": 6.889, "b": 17.359, "c": 6.882}, "sites": [["La", "4c", 0, 0.0598, 0.25], ["La", "4c", 0, 0.4142, 0.25], ["La", "8d", 0.25, 0.25, 0], ["Ga", "4c", 0, 0.8835, 0.25], ["Bi", "4c", 0, 0.6081, 0.25], ["N", "4c", 0, 0.2787, 0.25]], "relaxed_in": "r²SCAN+rVV10", "starting_structure": "a calculated one from the Alexandria database"}, "ground_state": {"method": "r²SCAN+rVV10", "program": "dft", "energy_above_hull_meV_per_atom": 70, "magnetic_order": "none"}, "notes_on_the_results": {"notes": ["By Löwdin's projections, Bi's p orbital along the axis of Vzz holds 1.26 electrons, and the two across it 1.29 each on average. These counts move charge from anions to cations, so they compare only between sites with like neighbours, and to about 0.03 electron. In our tests an imbalance of under 0.2 electron followed the gradient poorly.", "At La1, La2, La3, Ga and N, a coarser mesh of k-points may change the gradient by up to a quarter, or by 0.04 × 10²¹ V/m² where it is small."]}, "run_times": {"this_property": ["r²SCAN+rVV10 single point with electric field gradients, 2 runs (14 atoms, 800 eV cutoff): 65 s (480 k-points) and 72 s (200 k-points) on 16 vCPUs (AMD EPYC).", "r²SCAN+rVV10 single point (14 atoms, 200 k-points): 24 s on 16 vCPUs (AMD EPYC).", "Together these used 43 vCPU-minutes."]}}